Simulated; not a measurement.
{"formula": "LiCr3Cl8", "space_group": "R-3m", "property": "orbital make-up of the electronic states", "method": {"name": "r²SCAN+U+rVV10 (U = 1 eV on Cr), with Löwdin's projections of the states", "program": "our DFT code", "known_error": "In our tests on eleven compounds of Cr to Ni, VASP's U, which acts on other orbitals than our DFT code's, gave the d states 1 to 9 points more of the valence edge, in one made the lowest empty state another band's, and moved the d states' centre up by up to 0.4 eV and the anion's p down by up to 0.6 in the five where those were compared, while another choice of orbitals often changes a share by 10 to 60% of itself."}, "notes": ["Our DFT code projects the states on free atoms' orbitals, made orthogonal by Löwdin's method, and our own script averages over energy, so counts and shares are approximate.", "A shell's centre is the mean energy of the middle 80% of its filled states, over all its element's atoms, and its marks are the means around their 10% and 90% points. Its count includes its share of the bonds, so a formally empty shell has one too.", "Energies are from the Fermi level, and states are counted down to −17 eV. A shell may have gaps between its marks, so its centre is a mean and needn't be a level. Weight in a distant band can pull a mark far out, and the centre too.", "The U lowers the filled states of the shell that it acts on and raises the empty ones, so these figures depend on its size.", "Densities of states are of both spins, and are converged to about 5%, except beside narrow peaks and in dips. Those at the Fermi level are averaged over about 0.1 eV, so beside a steep edge they take in its tail.", "The rest of the states lies in shells that aren't named, such as most elements' outer s, or in no orbital, as between the atoms. Most metals' empty p shells aren't projected on, so their neighbours' counts and shares take in part of that weight.", "The remaining notes are on the crystal's structure and ground state.", "r²SCAN+U+rVV10 can choose the wrong magnetic order, or give one to a crystal that really has none."], "caution": "The crystal's structure or ground state is in some doubt; see the notes after the results.", "structure": {"cell": {"a": 7.146, "c": 17.271}, "sites": [["Li", "3a", 0, 0, 0], ["Cr", "9e", 0.5, 0, 0], ["Cl", "6c", 0, 0, 0.2462], ["Cl", "18h", 0.1596, 0.8404, 0.591]], "relaxed_in": "r²SCAN+U+rVV10 (U = 1 eV on Cr)", "starting_structure": "a calculated one from the Alexandria database"}, "values": {"filled_shells": {"Cr 3d": {"electrons_per_atom": 4.5, "centre_eV": -3.13, "lower_mark_eV": -5.9, "upper_mark_eV": -1.1}, "Cl 3p": {"electrons_per_atom": 5.5, "centre_eV": -4.38, "lower_mark_eV": -5.8, "upper_mark_eV": -2.9}}, "states_at_the_fermi_level_per_eV_per_atom": 0.76, "mean_states_per_eV_per_atom_in_ranges_from_the_fermi_level": {"−1.5 to 0 eV": 0.11, "−0.3 to 0 eV": 0.53, "0 to 0.3 eV": 0.28, "0 to 1.5 eV": 0.22}, "shares_at_the_fermi_level_percent": {"Cr 3d": 63, "Cl 3p": 33, "the rest": 4}, "states_at_the_fermi_level_per_eV_per_atom_of_its_element": {"Cr 3d": 1.92, "Cl 3p": 0.37}}, "ground_state": {"method": "r²SCAN+U+rVV10", "program": "our DFT code", "energy_above_hull_meV_per_atom": 25, "magnetic_order": "ferromagnetic", "kind_of_order_is_decided_in_this_method": false}, "notes_on_the_results": {"notes": ["Within 1.5 eV of the Fermi level the density of states, per eV and atom and averaged over about 0.1 eV, is highest (0.89) at +1.00 eV. It stays above half of that from +0.88 to +1.13 eV. Unaveraged, it is under 0.002, as in a gap or a very light band, from about −1.82 to −0.37 eV.", "The remaining notes are on the crystal's structure and ground state.", "The magnetic order is undecided, since the lowest states are too close to rank with confidence.", "The electrons with a U may settle in several states, and this is the lowest that a search found in this cell.", "The ground state's Fermi level lies about 0.3 eV below a gap of about 0.5 eV, with 1 hole between them for every 12 atoms.", "The crystal comes out as a metal with its U, which suits insulators: a U favours moments, and an order of charges or orbitals that would open a gap can be missed."]}, "run_times": {"this_property": ["Our DFT code, r²SCAN+U+rVV10 single point with density of states (12 atoms, 6×6×6 k-mesh, 11×11×11 k-mesh for the density of states, spin-polarised): 60 s on 16 vCPUs (AMD EPYC)."]}}